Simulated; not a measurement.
{"formula": "V2Se3", "space_group": "P2_1/m", "property": "magnetic ground state among collinear orders", "method": {"name": "r²SCAN", "program": "dft", "known_error": "On metals of V to Ni other than oxides and halides in our tests, it told rightly whether a magnet has a net moment or is an antiferromagnet in 82 of 96, made strong magnets' net moments 14% too large on average, and gave moments to 13 of 22 that have no magnetic order. Its competing phases and elements may have used one too. Put on one zero, their energies agreed within 0.13 meV per atom in nine of ten, but about one magnetic run in fifty ended in another state."}, "notes": ["The moments are spins alone, and a site's is that within a sphere whose radius is about 0.4 of its atom's shortest bond.", "A label such as V1 counts that element's sites, in the structure's order.", "The polarisation is averaged over about 0.1 eV, and is negative since it favours the spin of the negative moments.", "Moments that are too large can reverse the polarisation's sign, as they do in iron.", "r²SCAN can give a metal moments that are too large, or that the real one lacks, and can choose the wrong order.", "r²SCAN's large moments on V made several metals' volumes over 5% too large in our tests."], "caution": "Some of these results are doubtful; see the notes after them.", "structure": {"cell": {"a": 6.329, "b": 3.648, "c": 8.92, "beta": 103.43}, "sites": [["V", "2e", 0.1126, 0.25, 0.143], ["V", "2e", 0.2931, 0.25, 0.5048], ["Se", "2e", 0.5211, 0.25, 0.3183], ["Se", "2e", 0.7433, 0.25, -0.002], ["Se", "2e", 0.9645, 0.25, 0.6541]], "relaxed_in": "r²SCAN", "starting_structure": "a calculated one from the Open Quantum Materials Database"}, "values": {"magnetic_order": "ferrimagnetic", "kind_of_order_is_decided_in_this_method": false, "net_moment_μB_per_formula_unit": 0.0, "site_moments_μB": {"V1": 1.77, "V2": -1.79, "Se1": 0.08, "Se2": -0.11}, "spin_polarisation_at_fermi_level_percent": -26, "list_of_orders": [{"order": "the ground state's order (spins opposed in all of the V1–V2 pairs at 3.18 Å, none of the V2–V2 pairs at 3.21 Å, none at 4.12 Å and all of the V1–V2 pairs at 4.83 Å)", "energy_meV_per_magnetic_atom": -5.1}, {"order": "spins opposed in all of the V1–V2 pairs at 3.18 Å, none of the V2–V2 pairs at 3.21 Å, all at 4.12 Å and half of the V1–V2 pairs at 4.83 Å", "energy_meV_per_magnetic_atom": -2.4}, {"order": "parallel spins", "energy_meV_per_magnetic_atom": 0}]}, "ground_state": {"method": "r²SCAN", "program": "dft", "energy_above_hull_meV_per_atom": 12}, "notes_on_the_results": {"notes": ["Another order lies about as low in the rougher runs, and the net moment is small, so the kind of order isn't decided.", "By their coarse meshes of k-points, the list's energies can be several meV off.", "Another structure of this formula, one built by analogy in space group P-1, lies 8 meV per atom below the crystal.", "Its opposed V moments are equal, as in an antiferromagnet, and it counts as ferrimagnetic only because no symmetry relates their sites. Spins are opposed in all of the V1–V2 pairs at 3.16 Å and in none of the V1–V1 pairs at 3.19 Å.", "This is the lowest state found from 32 collinear starts. The list's distances and energies, per V, are from rougher runs with fewer k-points, on the structure relaxed from parallel spins. With the two compared states relaxed and with the full k-points, this state lies 9.1 meV per V below parallel spins. The list leaves out further states, from +14.7 up.", "The spin of the negative moments has a gap of 0.31 eV, with the Fermi level within 0.05 eV of its upper edge.", "The ground state's bands, in r²SCAN, touch or overlap only slightly, and that functional can close a real gap."]}}